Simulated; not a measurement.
{"step": "cyclo[CCCCHCHCH]* → CCHCHCHCC*", "face": "Rh(100)", "about": "Part of a network of reactions for the thermal atomic layer deposition of Rh on itself. The slab was cut from the crystal at rev-vdW-DF2's lattice (a = 3.811 Å), and is 7.6 Å thick, with its lowest 60% of atoms held. In rev-vdW-DF2 its surface energy is 14% above that of the lowest face that was tried, (111). In rev-vdW-DF2's tests of this slab with Cl, CO and an adatom, a finer k-mesh than the energies' moved an energy of adsorption by up to 0.01 eV (0.6%), a wider cell (where the site was the same) by 0.007 eV (0.4%), and more held layers by 0.02 eV (1.1%), where the percentages are of those energies' mean size.", "method": "Plane-wave PAW DFT in our DFT code. rev-vdW-DF2 made the structures and vibrations, from starts that learned potentials proposed, and r²SCAN+rVV10, optB88-vdW and RPBE are single points on those structures. optB88-vdW is close kin to rev-vdW-DF2, so their agreement shows little, and RPBE has no dispersion, so it binds large fragments too weakly. A star marks what is adsorbed. Each fragment is alone in its cell on a clean face, where a film that grows is crowded and rough. Energies are electronic, with no zero-point energy unless they say so. The slab is Rh80, with its lowest 48 atoms held, in a cell of 1.16 nm² by 25 Å, with a dipole correction. Its k-mesh is 2×2 shifted for structures and 3×3 for energies, which are extrapolated from a Gaussian smearing of 0.2 eV. Each energy had a search for lower electronic states. rev-vdW-DF2's also tested for a magnet, and the other methods have spin only where it found one. Wavenumbers are with the slab held still, so by the reduced mass the stretch of a bond to one of its atoms is too low, by up to about half where that atom is much the lighter. Reactants and products are each at their lowest found, and apart, from runs that aren't among those timed here. Atoms count as bonded within 1.22 times the sum of their covalent radii plus 0.1 Å, and hollows of different stacking aren't told apart.", "search": "The learned potential PET-MAD began 18 scans and 40 guesses with the bonds half made, and refined the lowest, which it also tried at 24 other places. Another learned potential climbed from 32 copies of the lowest tops. DFT tried 2 of the lowest paths, and a lower one may exist. Moves between sites and conformers are taken to be faster than the step. One calculator jumped between all these structures, which is the likely cause of any warning on its trajectory's energy.", "known_errors": ["Against 15 barriers of small molecules on Ru, Rh, Ir and NiAl, derived from measurements (three are those of functionals that match molecular beams, one of them RPBE), the mean absolute error was 0.41 eV (46% of the mean size) in rev-vdW-DF2, 0.50 (55%) in r²SCAN+rVV10, 0.35 (39%) in optB88-vdW and 0.16 (18%) in RPBE. On average rev-vdW-DF2 put the 7 from the gas 0.56 eV (77%) too low, the 5 splittings on the surface 0.29 eV (31%) too low and the 3 recombinations 0.28 eV (22%) too high. In rev-vdW-DF2, 29 differences between them of over 0.2 eV (0.87 on average) were 58% off, and 86% had the right sign. So rev-vdW-DF2 missed our pass mark (0.2 eV and 25%, with differences under 50% off and 85% right in sign). RPBE met it. Trends between faces are barely tested. No measured case had a halogen, a precursor or a large ligand, or was on Mo or a silicide.", "A random 162 steps were searched again on PET-MAD alone, about three times as hard and from another seed. In rev-vdW-DF2 its top was over 0.1 eV lower (about 14% of a typical barrier) in 24, and that much higher in 11. Only 10 of the lower ones were converged saddles that lead to the products, and those were at most 0.5 eV lower.", "As a test of the program alone, VASP made r²SCAN+rVV10 single points on the same structures for 1099 steps of smaller fragments without spin. Its barriers differed from our DFT code's by a mean 0.004 eV (0.6% of their mean size), and by at most 0.03."], "outcome": "The top is a saddle that was converged on DFT's forces, with a negative curvature along its mode. DFT relaxations from its two sides gave the structures before and after it. Those could stop at 0.05 eV/Å, so either may be a shelf and no true minimum.", "top_above_the_reactants_eV": {"rev-vdW-DF2": 0.72, "r²SCAN+rVV10": 0.73, "optB88-vdW": 0.81, "RPBE": 0.67, "range": "0.14 eV, 19% of their mean size (0.09 eV without RPBE)"}, "reaction_energy_eV": {"rev-vdW-DF2": -1.45, "r²SCAN+rVV10": -1.61, "optB88-vdW": -1.32, "RPBE": -1.37, "range": "0.29 eV, 20% of their mean size (0.29 eV without RPBE)", "signs": "agree"}, "rates": {"about": "By transition-state theory, at kT/h over the highest in free energy of the top and the two sides, with no tunnelling, diffusion or count of equivalent paths. Where two fragments meet, a constant is per site, and is to be multiplied by both coverages. The adsorbate's atoms vibrate harmonically on a rigid slab, with imaginary modes and those under 50 cm⁻¹ raised to that, which understates the entropy of what is loosely bound.", "°C": [200, 300, 400], "forward": {"rev-vdW-DF2_zero_point_change_to_the_top_eV": -0.08, "rev-vdW-DF2_prefactor_over_the_top_at_300_°C_per_s": "1.0e+13", "log10_rate_constant_per_s": {"rev-vdW-DF2": [6.2, 7.4, 8.3], "r²SCAN+rVV10": [6.0, 7.3, 8.2], "optB88-vdW": [5.2, 6.6, 7.6], "RPBE": [6.7, 7.9, 8.7], "range": [1.5, 1.3, 1.1], "range_without_RPBE": [1.0, 0.8, 0.7]}}, "backward": {"rev-vdW-DF2_zero_point_change_to_the_top_eV": -0.01, "rev-vdW-DF2_prefactor_over_the_top_at_300_°C_per_s": "7.3e+12", "log10_rate_constant_per_s": {"rev-vdW-DF2": [-10.1, -6.1, -3.3], "r²SCAN+rVV10": [-11.9, -7.5, -4.5], "optB88-vdW": [-9.7, -5.7, -3.0], "RPBE": [-8.7, -4.9, -2.2], "range": [3.2, 2.6, 2.3], "range_without_RPBE": [2.2, 1.8, 1.5]}}}, "in_rev-vdW-DF2": {"apart": {"cyclo[CCCCHCHCH]*": "C to 2 Rh (×2); C to 1 Rh (×2)", "CCHCHCHCC*": "C to 4 Rh (×2); C to 2 Rh; C to 1 Rh"}, "along_the_path": {"before": {"eV_against_the_top_on_the_structures_mesh": -0.64, "parting_C1–C2_Å": 1.41, "bonded": "C to 4 Rh; C to 2 Rh (×2)"}, "top": {"eV_against_the_top_on_the_structures_mesh": 0.0, "parting_C1–C2_Å": 1.94, "bonded": "C to 4 Rh; C to 2 Rh (×2)"}, "after": {"eV_against_the_top_on_the_structures_mesh": -0.82, "parting_C1–C2_Å": 2.73, "bonded": "C to 5 Rh; C to 4 Rh; C to 2 Rh"}}, "at_the_top": {"bonds_to_the_slab_Å": {"C1–Rh(s)": [2.06, 2.06, 2.11, 2.11], "C2–Rh(s)": [1.98, 1.98], "C9–Rh(s)": [2.15, 2.15]}, "own_bonds_Å": {"C2–C3": 1.4, "C3–H4": 1.09, "C3–C5": 1.41, "C5–H6": 1.09, "C5–C7": 1.4, "C7–H8": 1.09, "C1–C9": 1.38, "C7–C9": 1.4}, "bader_charge_e": -0.65, "bader_charges_e": {"C1": -0.38, "C2": -0.26, "C3": -0.01, "H4": 0.07, "C5": 0.01, "H6": 0.04, "C7": 0.04, "H8": 0.05, "C9": -0.2}, "work_function_eV": {"clean": 5.37, "with_it": 4.75}, "d_band_centre_of_the_bonded_atoms_when_clean_eV": -1.69, "largest_move_of_a_slab_atom_Å": 0.18, "wavenumbers_cm-1": "269i 89 151 171 306 316 350 389 415 442 520 543 677 808 817 923 972 1023 1144 1156 1313 1358 1430 1486 3044 3076 3092", "structure_Å": "C1 0.00 0.00 0.71; C2 1.78 0.00 1.47; C3 1.68 0.00 2.87; H4 2.63 0.00 3.42; C5 0.48 0.00 3.61; H6 0.59 0.00 4.70; C7 -0.81 0.00 3.08; H8 -1.67 0.00 3.75; C9 -0.97 0.00 1.69; Rh(s) 1.39 -1.42 0.14; Rh(s) 1.39 1.41 0.14; Rh(s) -1.48 -1.39 0.13; Rh(s) -1.48 1.39 0.13"}}, "run_times": ["a search for a fragment's poses with the learned potential PET-MAD (89 atoms): 544 s on 16 vCPUs (AMD EPYC).", "a search for a step's saddles with the learned potential PET-MAD (89 atoms): 848 s on 16 vCPUs (Intel Xeon).", "rev-vdW-DF2 search for a saddle and its ends in our DFT code, with the learned potential PET-MAD choosing the steps (89 atoms): 1,065 s on 16 vCPUs (AMD EPYC).", "rev-vdW-DF2 relaxation of a slab in our DFT code (80 atoms): 67 s on 16 vCPUs (Intel Xeon).", "rev-vdW-DF2 single point on a slab in our DFT code, with a search for lower electronic states, 3 runs (80 to 89 atoms): 36 to 509 s each on 16 vCPUs (AMD EPYC).", "r²SCAN+rVV10 single point on a slab in our DFT code, with a search for lower electronic states, 2 runs (80 to 89 atoms): 157 to 479 s each on 16 vCPUs (AMD EPYC, Intel Xeon).", "optB88-vdW single point on a slab in our DFT code, with a search for lower electronic states, 2 runs (80 to 89 atoms): 129 to 221 s each on 16 vCPUs (Intel Xeon).", "RPBE single point on a slab in our DFT code, with a search for lower electronic states, 2 runs (80 to 89 atoms): 64 to 153 s each on 16 vCPUs (AMD EPYC, Intel Xeon).", "searches for saddles and their ends with a learned potential, and not DFT (89 atoms): 31 s on one shared H100.", "rev-vdW-DF2 force constants of an adsorbate by finite differences in our DFT code, 2 runs (89 atoms): 568 to 588 s each on 16 vCPUs (AMD EPYC)."]}